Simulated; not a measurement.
{"formula": "NiSb2O6", "space_group": "P4_2/mnm", "property": "orbital make-up of the electronic states", "method": {"name": "r²SCAN+U (U = 2.4 eV on Ni), with Löwdin's projections of the states", "program": "our DFT code", "known_error": "In our tests on eleven compounds of Cr to Ni, VASP's U, which acts on other orbitals than our DFT code's, gave the d states 1 to 9 points more of the valence edge, in one made the lowest empty state another band's, and moved the d states' centre up by up to 0.4 eV and the anion's p down by up to 0.6 in the five where those were compared, while another choice of orbitals often changes a share by 10 to 60% of itself."}, "notes": ["Our DFT code projects the states on free atoms' orbitals, made orthogonal by Löwdin's method, and our own script averages over energy, so counts and shares are approximate.", "A shell's centre is the mean energy of the middle 80% of its filled states, over all its element's atoms, and its marks are the means around their 10% and 90% points. Its count includes its share of the bonds, so a formally empty shell has one too.", "What a shell has below the lowest energy that is counted, as in the 2s bands of N, O and F, is left out, so its count can be short.", "Energies are from the valence-band top, and states are counted down to −12 eV, or −17 for Sb 5s. A shell may have gaps between its marks, so its centre is a mean and needn't be a level. Weight in a distant band can pull a mark far out, and the centre too.", "The U lowers the filled states of the shell that it acts on and raises the empty ones, so these figures depend on its size.", "The shares of the highest filled and the lowest empty state are means over any states that are degenerate with them. Those within 0.3 eV can differ, since a flatter band nearby can outweigh that state.", "The rest of the states lies in shells that aren't named, such as most elements' outer s, or in no orbital, as between the atoms. Most metals' empty p shells aren't projected on, so their neighbours' counts and shares take in part of that weight.", "These states are calculated without spin–orbit coupling, which would split Sb 5p.", "The remaining notes are on the crystal's structure and ground state.", "In our tests on oxides of divalent Mn or Ni, the gap in r²SCAN with a U was mostly too narrow, by up to 1.8 eV.", "r²SCAN+U can choose the wrong magnetic order, or give one to a crystal that really has none."], "structure": {"cell": {"a": 4.661, "c": 9.255}, "sites": [["Ni", "2a", 0, 0, 0], ["Sb", "4e", 0, 0, 0.3323], ["O", "4f", 0.3097, 0.3097, 0], ["O", "8j", 0.302, 0.302, 0.3284]], "relaxed_in": "r²SCAN+U (U = 2.4 eV on Ni)", "starting_structure": "a calculated one from the Materials Project"}, "values": {"filled_shells": {"Ni 3d": {"electrons_per_atom": 8.2, "centre_eV": -1.97, "lower_mark_eV": -4.7, "upper_mark_eV": -0.3}, "Sb 5s": {"electrons_per_atom": 0.7, "centre_eV": -8.5, "lower_mark_eV": -9.8, "upper_mark_eV": -5.5}, "Sb 5p": {"electrons_per_atom": 1.1, "centre_eV": -5.04, "lower_mark_eV": -7.0, "upper_mark_eV": -2.6}, "O 2p": {"electrons_per_atom": 5.1, "centre_eV": -2.85, "lower_mark_eV": -6.5, "upper_mark_eV": -0.6}}, "shares_within_0.3_eV_of_the_valence_band_top_percent": {"O 2p": 65, "Ni 3d": 32, "Sb 5p": 1, "the rest": 2}, "shares_within_0.3_eV_of_the_conduction_band_bottom_percent": {"Sb 5s": 43, "O 2p": 22, "Sb 5p": 1, "the rest": 35}, "shares_of_the_highest_filled_state_percent": {"O 2p": 68, "Ni 3d": 30, "the rest": 2}, "shares_of_the_lowest_empty_state_percent": {"Sb 5s": 44, "O 2p": 18, "the rest": 38}}, "ground_state": {"method": "r²SCAN+U", "program": "our DFT code", "energy_above_hull_meV_per_atom": 0, "magnetic_order": "antiferromagnetic"}, "run_times": {"this_property": ["Our DFT code, r²SCAN+U single point with density of states (36 atoms, 54 k-points, 432-point k-mesh for the density of states, spin-polarised): 2.8 min on 16 vCPUs (AMD EPYC)."]}}